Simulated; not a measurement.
{"formula": "C16H14BaO8", "space_group": "C2/c", "property": "band gap under pressure", "method": {"name": "r²SCAN+rVV10, from cells of slightly less and more volume with the shape and atoms relaxed, at 0 K", "program": "dft", "known_error": "In our tests of r²SCAN on nine mostly stiff crystals without moments, the gap's dE/d ln V was on average 1.0 eV from the measured one and its dE/dP 7 meV per GPa, though a soft crystal's error per GPa can be many times that."}, "notes": ["Its molecules, chains or layers are only weakly bound to one another, so the modulus, and any slope per GPa, is rough.", "The remaining notes are on the crystal's structure and ground state.", "The gap in r²SCAN+rVV10 is typically 20 to 30% too narrow, by our tests."], "caution": "The crystal's structure or ground state is in some doubt; see the notes after the results.", "structure": {"cell": {"a": 17.111, "b": 11.574, "c": 8.37, "beta": 100.66}, "sites": [["Ba", "4e", 0, 0.0698, 0.25], ["H", "8f", 0.034, 0.3216, 0.0388], ["H", "8f", 0.0759, 0.4734, 0.5835], ["H", "8f", 0.0955, 0.1891, 0.569], ["H", "8f", 0.1352, 0.2354, 0.4264], ["H", "8f", 0.1953, 0.4024, 0.4863], ["H", "8f", 0.2423, 0.1533, 0.7901], ["H", "8f", 0.2291, 0.0351, 0.1622], ["C", "8f", 0.0858, 0.3538, -0.0046], ["C", "8f", 0.0991, 0.1568, 0.8812], ["C", "8f", 0.1091, 0.4686, 0.0192], ["C", "8f", 0.1276, 0.279, 0.9112], ["C", "8f", 0.1756, 0.5094, 0.9628], ["C", "8f", 0.1937, 0.3211, 0.8509], ["C", "8f", 0.2177, 0.4359, 0.8793], ["C", "8f", 0.2434, 0.2469, 0.7678], ["O", "8f", 0.0694, 0.1059, 0.9886], ["O", "8f", 0.0844, 0.2258, 0.4611], ["O", "8f", 0.1052, 0.1109, 0.7466], ["O", "8f", 0.2141, 0.2127, 0.3203]], "relaxed_in": "r²SCAN+rVV10", "starting_structure": "a measured one from the Crystallography Open Database"}, "values": {"gap_slope_with_pressure_meV_per_GPa": -137, "gap_slope_with_log_volume_eV": 1.73, "least_direct_gap_slope_with_log_volume_eV": 1.45, "hydrostatic_bulk_modulus_GPa": 12.6}, "ground_state": {"method": "r²SCAN+rVV10", "program": "dft", "energy_above_hull_meV_per_atom": 186, "band_gap_eV": 3.2, "magnetic_order": "none"}, "notes_on_the_results": {"notes": ["With 2% less and more volume (steps of 0.02 in ln V), and the shape and atoms relaxed, the pressure changes by +0.27 and −0.23 GPa, which is a bulk modulus of 12.6 GPa. Each 1% of volume changes a by 0.49%, b by 0.21% and c by 0.19%, and the angles too.", "The r²SCAN+rVV10 gap changes by −39 meV when squeezed and by +30 meV when stretched, so dE/d ln V is 1.73 eV and dE/dP is −137.5 meV per GPa.", "The least direct gap changes by −32 meV when squeezed and by +26 meV when stretched, so its dE/d ln V is 1.45 eV and its dE/dP is −115.2 meV per GPa.", "The remaining notes are on the crystal's structure and ground state.", "Its volume ends 9% smaller and its cell's a ends 7% shorter than in the measured structure from which it began. The calculation leaves out thermal and zero-point expansion."]}, "run_times": {"this_property": ["r²SCAN+rVV10 relaxation in a fixed cell, 9 runs (78 atoms, 60 k-points): from 27 s (1 step) to 2.6 min (9 steps) on 16 vCPUs (Intel Xeon), summing to 15 min.", "r²SCAN+rVV10 single point with band energies, 3 runs (78 atoms, 12 k-points): from 13 s (bands at 38 k-points) to 25 s (bands at 39 k-points) on 16 vCPUs, summing to 63 s.", "Together these used 4.2 vCPU-hours."]}}